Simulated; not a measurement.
{"step": "cyclo[CH2CH2CHCHCH]* → CpH* + H*", "abbreviations": {"CpH": "cyclopentadiene, C5H6"}, "face": "TaSi₂(10-12)", "about": "Part of a network of reactions for the thermal atomic layer deposition of TaSi2 on itself. The slab was cut from the crystal at rev-vdW-DF2's lattice (a = 4.800, c = 6.586 Å), and is 7.6 Å thick, with its lowest 52% of atoms held and Si outermost. In rev-vdW-DF2 it had the lowest surface energy of 24 endings of 6 low-index faces that aren't polar, each in its smallest cell, at chemical potentials midway between those of the film's equilibria with its two neighbouring solids. In rev-vdW-DF2's tests of this slab with Cl, CO and an adatom, a finer k-mesh than the energies' moved an energy of adsorption by up to 0.009 eV (0.6%), a wider cell (where the site was the same) by 0.01 eV (0.7%), and more held layers by 0.06 eV (3.8%), where the percentages are of those energies' mean size.", "method": "Plane-wave PAW DFT in our DFT code. rev-vdW-DF2 made the structures and vibrations, from starts that learned potentials proposed, and r²SCAN+rVV10, optB88-vdW and RPBE are single points on those structures. optB88-vdW is close kin to rev-vdW-DF2, so their agreement shows little, and RPBE has no dispersion, so it binds large fragments too weakly. A star marks what is adsorbed. Each fragment is alone in its cell on a clean face, where a film that grows is crowded and rough. Energies are electronic, with no zero-point energy unless they say so. The slab is Ta27Si60, with its lowest 45 atoms held, in a cell of 1.53 nm² by 25 Å, with a dipole correction. Its k-mesh is 2×2 shifted for structures and 3×3 shifted for energies, which are extrapolated from a Gaussian smearing of 0.2 eV. Each energy had a search for lower electronic states. rev-vdW-DF2's also tested for a magnet, and the other methods have spin only where it found one. Wavenumbers are with the slab held still, so by the reduced mass the stretch of a bond to one of its atoms is too low, by up to about half where that atom is much the lighter. Reactants and products are each at their lowest found, and apart, from runs that aren't among those timed here. Atoms count as bonded within 1.22 times the sum of their covalent radii plus 0.1 Å, and hollows of different stacking aren't told apart.", "search": "The learned potential PET-MAD began 18 scans and 40 guesses with the bonds half made, and refined the lowest, which it also tried at 24 other places. Another learned potential climbed from 32 copies of the lowest tops. DFT tried 3 of the lowest paths, and a lower one may exist. Moves between sites and conformers are taken to be faster than the step. One calculator jumped between all these structures, which is the likely cause of any warning on its trajectory's energy.", "known_errors": ["Against 15 barriers of small molecules on Ru, Rh, Ir and NiAl, derived from measurements (three are those of functionals that match molecular beams, one of them RPBE), the mean absolute error was 0.41 eV (46% of the mean size) in rev-vdW-DF2, 0.50 (55%) in r²SCAN+rVV10, 0.35 (39%) in optB88-vdW and 0.16 (18%) in RPBE. On average rev-vdW-DF2 put the 7 from the gas 0.56 eV (77%) too low, the 5 splittings on the surface 0.29 eV (31%) too low and the 3 recombinations 0.28 eV (22%) too high. In rev-vdW-DF2, 29 differences between them of over 0.2 eV (0.87 on average) were 58% off, and 86% had the right sign. So rev-vdW-DF2 missed our pass mark (0.2 eV and 25%, with differences under 50% off and 85% right in sign). RPBE met it. Trends between faces are barely tested. No measured case had a halogen, a precursor or a large ligand, or was on Mo or a silicide.", "A random 162 steps were searched again on PET-MAD alone, about three times as hard and from another seed. In rev-vdW-DF2 its top was over 0.1 eV lower (about 14% of a typical barrier) in 24, and that much higher in 11. Only 10 of the lower ones were converged saddles that lead to the products, and those were at most 0.5 eV lower.", "As a test of the program alone, VASP made r²SCAN+rVV10 single points on the same structures for 1099 steps of smaller fragments without spin. Its barriers differed from our DFT code's by a mean 0.004 eV (0.6% of their mean size), and by at most 0.03."], "outcome": "The top is a saddle that was converged on DFT's forces, with a negative curvature along its mode. DFT relaxations from its two sides gave the structures before and after it. Those could stop at 0.05 eV/Å, so either may be a shelf and no true minimum.", "top_above_the_reactants_eV": {"rev-vdW-DF2": 1.03, "r²SCAN+rVV10": 1.16, "optB88-vdW": 1.0, "RPBE": 1.01, "range": "0.16 eV, 15% of their mean size (0.16 eV without RPBE)"}, "reaction_energy_eV": {"rev-vdW-DF2": 0.25, "r²SCAN+rVV10": 0.22, "optB88-vdW": 0.24, "RPBE": 0.4, "range": "0.18 eV, 65% of their mean size (0.03 eV without RPBE)", "signs": "agree"}, "rates": {"about": "By transition-state theory, at kT/h over the highest in free energy of the top and the two sides, with no tunnelling, diffusion or count of equivalent paths. Where two fragments meet, a constant is per site, and is to be multiplied by both coverages. The adsorbate's atoms vibrate harmonically on a rigid slab, with imaginary modes and those under 50 cm⁻¹ raised to that, which understates the entropy of what is loosely bound.", "°C": [200, 300, 400], "forward": {"rev-vdW-DF2_zero_point_change_to_the_top_eV": -0.15, "rev-vdW-DF2_prefactor_over_the_top_at_300_°C_per_s": "2.8e+13", "log10_rate_constant_per_s": {"rev-vdW-DF2": [4.0, 5.7, 6.9], "r²SCAN+rVV10": [2.6, 4.6, 6.0], "optB88-vdW": [4.3, 6.0, 7.1], "RPBE": [4.3, 5.9, 7.1], "range": [1.7, 1.4, 1.1], "range_without_RPBE": [1.7, 1.4, 1.1]}}, "backward": {"rev-vdW-DF2_zero_point_change_to_the_top_eV": -0.03, "rev-vdW-DF2_prefactor_over_the_top_at_300_°C_per_s": "4.1e+13", "log10_rate_constant_per_s": {"rev-vdW-DF2": [5.5, 6.9, 8.0], "r²SCAN+rVV10": [3.9, 5.6, 6.9], "optB88-vdW": [5.8, 7.2, 8.2], "RPBE": [7.4, 8.5, 9.3], "range": [3.5, 2.9, 2.4], "range_without_RPBE": [1.9, 1.6, 1.3]}}}, "in_rev-vdW-DF2": {"apart": {"cyclo[CH2CH2CHCHCH]*": "C to 1 Ta; C to 1 Si and 1 Ta; C to 1 Si", "CpH*": "C to 1 Ta (×2); C to 1 Si (×2)", "H*": "H to 1 Si and 1 Ta"}, "along_the_path": {"before": {"eV_against_the_top_on_the_structures_mesh": -0.6, "parting_C5–H7_Å": 1.15, "bonded": "C to 1 Si"}, "top": {"eV_against_the_top_on_the_structures_mesh": 0.0, "parting_C5–H7_Å": 1.64, "bonded": "H to 1 Ta; C to 1 Si"}, "after": {"eV_against_the_top_on_the_structures_mesh": -0.33, "parting_C5–H7_Å": 2.38, "bonded": "C to 1 Ta; H to 1 Si and 1 Ta; C to 1 Si"}}, "at_the_top": {"bonds_to_the_slab_Å": {"H7–Ta(s)": [1.92], "C11–Si(s)": [2.0]}, "own_bonds_Å": {"C1–C3": 1.37, "C3–C5": 1.46, "C5–C8": 1.52, "C1–C11": 1.47, "C8–C11": 1.54}, "bader_charge_e": -0.75, "bader_charges_e": {"C1": -0.05, "C3": -0.04, "C5": -0.12, "C8": 0.04, "C11": -0.5}, "work_function_eV": {"clean": 4.94, "with_it": 4.47}, "d_band_centre_of_the_bonded_atoms_when_clean_eV": 0.62, "largest_move_of_a_slab_atom_Å": 0.13, "wavenumbers_cm-1": "928i 76 99 120 163 257 317 444 573 657 734 756 779 865 891 906 944 966 977 1012 1047 1083 1127 1193 1245 1264 1345 1410 1478 1545 2893 2966 3010 3033 3101 3119", "structure_Å": "C1 0.00 0.00 2.38; H2 1.07 0.18 2.51; C3 -0.98 0.96 2.39; H4 -0.82 2.02 2.55; C5 -2.28 0.35 2.17; H6 -3.15 0.85 2.61; H7 -3.31 0.26 0.89; C8 -2.06 -1.13 2.41; H9 -2.77 -1.80 1.90; H10 -2.15 -1.31 3.50; C11 -0.59 -1.29 2.00; H12 -0.08 -2.21 2.32; Ta(s) -2.39 0.61 -0.75; Si(s) -0.69 -1.27 0.01"}}, "run_times": ["a search for a fragment's poses with the learned potential PET-MAD (99 atoms): 606 s on 16 vCPUs (AMD EPYC).", "a search for a step's saddles with the learned potential PET-MAD (99 atoms): 1,156 s on 16 vCPUs (AMD EPYC).", "rev-vdW-DF2 search for a saddle and its ends in our DFT code, with the learned potential PET-MAD choosing the steps (99 atoms): 995 s on 16 vCPUs (AMD EPYC).", "rev-vdW-DF2 relaxation of a slab in our DFT code (87 atoms): 36 s on 16 vCPUs (AMD EPYC).", "rev-vdW-DF2 single point on a slab in our DFT code, with a search for lower electronic states, 3 runs (87 to 99 atoms): 24 to 443 s each on 16 vCPUs (AMD EPYC, Intel Xeon).", "r²SCAN+rVV10 single point on a slab in our DFT code, with a search for lower electronic states, 2 runs (87 to 99 atoms): 135 to 536 s each on 16 vCPUs (AMD EPYC, Intel Xeon).", "optB88-vdW single point on a slab in our DFT code, with a search for lower electronic states, 2 runs (87 to 99 atoms): 43 to 270 s each on 16 vCPUs (AMD EPYC, Intel Xeon).", "RPBE single point on a slab in our DFT code, with a search for lower electronic states, 2 runs (87 to 99 atoms): 48 to 253 s each on 16 vCPUs (AMD EPYC, Intel Xeon).", "searches for saddles and their ends with a learned potential, and not DFT (99 atoms): 22 s on one shared H100.", "rev-vdW-DF2 force constants of an adsorbate by finite differences in our DFT code, 2 runs (99 atoms): 814 to 1,528 s each on 16 vCPUs (AMD EPYC, Intel Xeon)."]}